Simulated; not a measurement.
{"formula": "CdIn2S4", "space_group": "Fd-3m", "property": "relaxed structure and ground state", "method": {"name": "r²SCAN", "program": "ABINIT 10.8.3", "in_general": "The crystal is relaxed with density functional theory in ABINIT, a plane-wave PAW code, using r²SCAN, a meta-GGA functional, with spin. DFT starts from a learned potential's guess (PET-MAD or PET-OMat) where that lies near the starting structure, and from the starting structure too where the guess goes far. A few collinear magnetic orders are tried wherever a moment survives, and the relaxation keeps the starting symmetry unless such an order lowers it. All this is at 0 K, for perfectly ordered crystals, without zero-point energy, spin–orbit coupling, a Hubbard U or long-range dispersion forces. ABINIT's PAW files are the JTH set, which was made with PBE.", "caveats": ["It is calculated as a normal spinel, with all the Cd on the tetrahedral sites. Real samples can be partly inverted."]}, "structure": {"origin_choice": 2, "cell": {"a": 10.92}, "sites": [["Cd", "8a", 0.125, 0.125, 0.125], ["In", "16d", 0.5, 0.5, 0.5], ["S", "32e", 0.2596, 0.2596, 0.2596]], "relaxed_in": "r²SCAN", "starting_structure": "a measured one from the Crystallography Open Database", "before_relaxation": {"space_group": "Fd-3m", "origin_choice": 2, "cell": {"a": 10.797}, "sites": [["Cd", "8a", 0.125, 0.125, 0.125], ["In", "16d", 0.5, 0.5, 0.5], ["S", "32e", 0.261, 0.261, 0.261]]}}, "values": {"volume_Å3_per_atom": 23.25, "density_g_per_cm3": 4.8, "formation_energy_eV_per_atom": -0.817, "band_gap_eV": 1.74, "least_direct_gap_eV": 1.86, "magnetic_order": "none"}, "measured": ["Measured at an unlisted temperature: a = 10.797 Å (Hahn and Klingler, Zeitschrift für anorganische und allgemeine Chemie, 1950; COD 9012323). The relaxed volume is 3.5% larger. In the measured cell, the relaxed fractional coordinates put every atom within 0.03 Å of its measured place."], "notes_on_the_results": {"notes": ["Relaxed CdIn₂S₄: space group Fd-3m, 14 atoms in the primitive cell, 23.25 Å³ per atom, 4.80 g/cm³", "Neighbours: Cd has 4 S at 2.54 Å [CdS₄ tetrahedron]. In has 6 S at 2.63 Å [InS₆ octahedron, angles 85 to 95°]. S has 1 Cd at 2.54 Å and 3 In at 2.63 Å. The shortest In–In distance is 3.86 Å.", "Formation energy: −0.817 eV per atom, from hcp Cd (space group P6_3/mmc), fcc In (space group Fm-3m) and orthorhombic S₈ (space group Fddd).", "Magnetism: no moments survive from a start with parallel spins.", "Band gap (r²SCAN): 1.74 eV, indirect, from a point near k = (0.6, 0.6, 0) to Γ. The least direct gap is 1.86 eV, at Γ. Here k is in the reciprocal axes of the conventional cell."]}, "run_times": {"this_calculation": ["ABINIT, r²SCAN single point, 2 runs (14 atoms): 2.4 min (16 k-points, spin-polarised, light settings) and 4.8 min (4×4×4 k-mesh) on 16 vCPUs (AMD EPYC).", "The learned potential PET-OMat, finite-difference Hessian to precondition DFT's relaxation (14 atoms): 10 s on 4 vCPUs (AMD EPYC).", "ABINIT, r²SCAN relaxation (14 atoms, 16 k-points, 3 steps): 6.2 min on 16 vCPUs (AMD EPYC).", "ABINIT, r²SCAN single point with band energies (14 atoms, 3×3×3 k-mesh, bands at 30 k-points): 14 min on 16 vCPUs (AMD EPYC).", "Together these used 7.3 vCPU-hours."]}}